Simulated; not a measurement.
{"formula": "Li2PuMo2O10", "space_group": "P-1", "property": "band gap", "method": {"name": "HSE06, without phonons or spin–orbit coupling", "program": "dft", "known_error": "We have no test on such magnets, and in our tests on four magnetic dioxides of actinides HSE06 missed the measured gap by 0.3 eV on average."}, "notes": ["Spin–orbit coupling, which is left out, splits a partly filled f shell, and may change this gap markedly.", "Coordinates of k are in the reciprocal axes of the conventional cell.", "The remaining notes are on the crystal's structure and ground state.", "A partly filled 5f shell has several states in r²SCAN, and a calculation can end in one that is up to 0.1 eV per atom above the lowest, with another gap and another ranking of the magnetic orders.", "r²SCAN puts the filled 5f levels of plutonium too high and the empty ones too low, so the real gap may be much wider than r²SCAN's, as it was by 1.5 to 2 eV in our tests of three dioxides.", "r²SCAN can choose the wrong magnetic order, or give one to a crystal that really has none."], "caution": "The crystal's structure or ground state is in some doubt; see the notes after the results.", "structure": {"cell": {"a": 5.355, "b": 5.733, "c": 8.299, "alpha": 107.63, "beta": 100.63, "gamma": 104.58}, "sites": [["Li", "2i", 0.476, 0.2165, 0.4339], ["Pu", "1a", 0, 0, 0], ["Mo", "2i", 0.0811, 0.3446, 0.6958], ["O", "2i", 0.0133, 0.6196, 0.8227], ["O", "2i", 0.2129, 0.2045, 0.8433], ["O", "2i", 0.2214, 0.8799, 0.4555], ["O", "2i", 0.3087, 0.4423, 0.5833], ["O", "2i", 0.3016, 0.0489, 0.1533]], "relaxed_in": "r²SCAN", "starting_structure": "a guess, made by putting other elements into another crystal's structure, and relaxing or resizing it with learned potentials"}, "values": {"band_gap_eV": 3.44, "gap_type": "direct", "valence_top_at": "zone-boundary point k = (0.5, 0, −0.5)", "conduction_bottom_at": "zone-boundary point k = (0.5, 0, −0.5)", "least_direct_gap_eV": 3.44, "band_gap_with_spin_orbit_eV": null}, "ground_state": {"method": "r²SCAN", "program": "dft", "energy_above_hull_meV_per_atom": 0, "band_gap_eV": 1.63, "band_gap_with_spin_orbit_eV": 1.49, "magnetic_order": "ferromagnetic", "kind_of_order_is_decided_in_this_method": false}, "notes_on_the_results": {"notes": ["Both edges belong to the majority spin.", "HSE06 with spin–orbit coupling isn't set up here for magnets. The change that the coupling makes in r²SCAN would leave a gap of 3.30 eV, but what it does to this partly filled shell there needn't hold in HSE06.", "The remaining notes are on the crystal's structure and ground state.", "The ground state's moments on plutonium are the spins alone, without the orbital moments that spin–orbit coupling brings. The real moments on plutonium, and their order, may be quite different, or they may vanish.", "The magnetic order is undecided, since the lowest states are too close to rank with confidence.", "The gap depends on the order: in r²SCAN and on the same k-points, another state, with opposed spins and no net moment, has a gap that is 0.06 eV wider."]}, "run_times": {"this_property": ["HSE06 single point with band energies, 2 runs (15 atoms, 40 k-points, bands at 5 k-points, spin-polarised): 4.6 to 7.0 min each on 16 vCPUs.", "PBEsol+U single point, 2 runs (15 atoms, 18 k-points, spin-polarised): 23 to 24 s each on 4 vCPUs.", "PBEsol+U single point (15 atoms, 18 k-points, spin-polarised): 56 s on 16 vCPUs (Intel Xeon).", "PBEsol+U search for the lowest filling of the orbitals (15 atoms, 18 k-points, spin-polarised, light settings): 71 s on 4 vCPUs (Intel Xeon).", "Together these used 3.5 vCPU-hours."]}}